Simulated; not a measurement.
{"formula": "Ge2TeI2", "space_group": "R-3m", "property": "band gap", "method": {"name": "HSE06, without phonons or spin–orbit coupling, but for the values that name the coupling", "program": "dft", "known_error": "In our tests on 150 semiconductors to which it gave 1 to 4 eV, HSE06 missed the measured gap by 0.3 eV on average, and was up to about 1 eV too narrow in ionic ones."}, "notes": ["The change that spin–orbit coupling makes to the gap is from HSE06 made self-consistent with it.", "In our tests on 16 gaps under 4 eV, HSE06 with the coupling was 0.2 eV narrower than measured on average, and it can be 1 eV narrower in an ionic crystal."], "caution": "The crystal's structure or ground state is in some doubt; see the notes after the results.", "structure": {"cell": {"a": 4.211, "c": 30.978}, "sites": [["Ge", "6c", 0, 0, 0.3885], ["Te", "3a", 0, 0, 0], ["I", "6c", 0, 0, 0.2211]], "relaxed_in": "r²SCAN+rVV10", "starting_structure": "a calculated one from the Alexandria database"}, "values": {"band_gap_eV": 1.64, "gap_type": "direct", "valence_top_at": "Γ", "conduction_bottom_at": "Γ", "least_direct_gap_eV": 1.64, "band_gap_with_spin_orbit_eV": 1.38, "least_direct_gap_with_spin_orbit_eV": 1.38}, "ground_state": {"method": "r²SCAN+rVV10", "program": "dft", "energy_above_hull_meV_per_atom": 34, "band_gap_eV": 1.28, "band_gap_with_spin_orbit_eV": 1.07, "magnetic_order": "none"}, "notes_on_the_results": {"notes": ["The remaining notes are on the crystal's structure and ground state.", "The crystal's relaxation moved far from the starting structure.", "The crystal's relaxation began in space group C2/m with 5 atoms in the primitive cell, and ended within 0.03 Å of the higher symmetry of space group R-3m."]}, "run_times": {"this_property": ["HSE06 single point with band energies (5 atoms, 98 k-points, bands at 6 k-points): 45 s on 16 vCPUs (Intel Xeon).", "HSE06 single point (5 atoms, 30 k-points): 11 s on 16 vCPUs (Intel Xeon).", "HSE06+SOC single point (5 atoms, 30 k-points): 72 s on 16 vCPUs (Intel Xeon).", "Together these used 34 vCPU-minutes."]}}